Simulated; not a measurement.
{"molecule": "Cu(acac)(NCMe)", "what": "The cross section and rate for the ionisation of (acetonitrile)(acetylacetonato)copper by electrons, with its polarisability, in the gas", "formula": "C7H10CuNO2", "ligands": {"acac": "acetylacetonato", "NCMe": "acetonitrile"}, "about": "Each species is calculated as one molecule in vacuum, in its lowest form found. Molecules are chosen to fill series, and some have never been made.", "series": ["The ions of Cu(NCMe)X, in the gas", "The ions of Cu(acac)L (L neutral), in the gas"], "method": {"structure": "The lowest form found of the neutral, a singlet, from starts that the learned potential OrbMol-v2 proposed. It was relaxed in ωB97X-D3(BJ), in PySCF.", "cross_section": "The binary-encounter-Bethe (BEB) model of Kim and Rudd (Phys. Rev. A 50, 3954), a formula with no fitted constant, on the binding and kinetic energies of Hartree–Fock orbitals from PySCF 2.15.1. Those are in def2-TZVP. The level with the largest share (94%) of the orbital that ωB97X-D3(BJ)'s ion lacks is moved to ωB97M-V's vertical ionisation energy, as is any that lies above that, and the others keep Hartree–Fock's energies, which are often too deep. The rates depend strongly on those levels, so they're rougher than the peak. It's the total over all the ions that a collision gives, but leaves out excitation followed by autoionisation. Orbitals of like energies are listed together. Atoms beyond Ne have that basis uncontracted, and SBKJC core potentials, after Huo and Kim (Chem. Phys. Lett. 319, 576). Ionisation from those cores is left out.", "on_G₀W₀'s_levels": "The same sum, on ωB97X-D3(BJ)'s orbitals in that basis, with their binding energies from PySCF's G₀W₀ (density-fitted, by analytic continuation), and with no level moved. Each estimates a band of the photoelectron spectrum, without spin–orbit coupling, though beyond about 20 eV a real band often breaks up into satellites. Levels that DFT puts deeper than 40 eV only keep DFT's energies, and are marked so. A level's make-up is Löwdin's, in the free atoms' orbitals.", "dipole_and_polarisability": "ωB97M-V without its VV10 term, in PySCF, with all electrons in x2c-TZVPPall and diffuse functions. The polarisability is the electronic part alone, from the dipole in small static fields."}, "checks_against_measurements": ["On 1 measured peak cross section of a transition metal's compound, BEB on Hartree–Fock's levels is off by 0.30 Å² (2.0%), but that is too few to judge. BEB on G₀W₀'s levels is off by 9.7%.", "The rates, and the cross sections away from the peak, aren't checked.", "On 23 measured first photoelectron bands of transition metals' compounds (mostly closed shells), G₀W₀ is off by a mean of 0.25 eV (2.6%) and at most 0.7 eV, which passes the limit of 5% that was set beforehand. Their deeper levels aren't checked.", "On 16 measured polarisabilities (of hydrides, halides, three metallocenes and OsO4), ωB97M-V is off by a mean of 0.31 Å³ (3.6%), which passes the limit of 6% that was set beforehand, as do its trends. It had no case like this one, so this counts as unchecked."], "doubts": ["Some of these results are doubtful; see the notes after them."], "vertical_ionisation_energy_eV": {"ωB97M-V": 6.95, "PBE0-D3(BJ)": 6.75, "r²SCAN-D4": 6.61, "B2GP-PLYP-D3(BJ)": 7.8}, "Hartree–Fock_orbitals_[binding_eV,kinetic_eV,electrons]": [[7.9, 40.4, 2], [9.1, 137.3, 2, "moved to the ionisation energy"], [10.6, 200.7, 2], [11.4, 209.0, 6], [11.8, 146.6, 2], [11.9, 130.9, 2], [12.9, 102.2, 2], [13.3, 50.1, 2], [13.9, 36.0, 2], [14.2, 50.4, 2], [14.3, 56.0, 4], [14.5, 30.9, 2], [15.2, 29.8, 2], [15.2, 48.3, 2], [15.6, 30.9, 2], [16.9, 36.8, 2], [17.3, 55.9, 2], [17.9, 27.1, 4], [18.1, 58.8, 2], [18.7, 52.7, 2], [20.2, 46.5, 2], [20.8, 46.7, 2], [25.0, 37.7, 2], [26.5, 39.6, 2], [27.7, 43.9, 2], [29.1, 38.3, 2], [34.7, 60.8, 2], [36.0, 69.9, 4], [90.3, 137.1, 6], [138.9, 72.0, 2], [306.3, 435.9, 14], [425.1, 602.0, 2], [557.7, 794.4, 4]], "BEB_cross_section_Å²": {"8 eV": 0.122, "10 eV": 0.73, "12 eV": 1.38, "15 eV": 2.88, "20 eV": 6.99, "30 eV": 14.0, "50 eV": 20.7, "70 eV": 22.8, "100 eV": 23.2, "200 eV": 19.9, "500 eV": 12.6, "1000 eV": 7.91}, "its_peak": {"eV": 89, "Å²": 23.3}, "BEB_rate_coefficient_for_Maxwellian_electrons_m³_per_s": {"kT = 2 eV": {"value": 8.6e-16, "with_the_methods'_highest_and_lowest_ionisation_energies": [7.3e-16, 9.4e-16]}, "kT = 3 eV": {"value": 5.1e-15, "with_the_methods'_highest_and_lowest_ionisation_energies": [4.6e-15, 5.3e-15]}, "kT = 5 eV": {"value": 2.8e-14, "with_the_methods'_highest_and_lowest_ionisation_energies": [2.7e-14, 2.9e-14]}, "kT = 10 eV": {"value": 1.4e-13, "with_the_methods'_highest_and_lowest_ionisation_energies": [1.4e-13, 1.5e-13]}}, "on_G₀W₀'s_levels": {"G₀W₀_levels_[binding_eV,kinetic_eV,electrons,make-up]": [[7.0, 173.6, 2, "49% Cu 3d, 36% O 2p"], [7.6, 56.9, 2, "55% C 2p, 36% O 2p"], [7.8, 233.6, 2, "83% Cu 3d"], [8.4, 239.3, 6, "90% Cu 3d"], [9.5, 128.3, 2, "37% Cu 3d, 33% O 2p"], [10.1, 75.1, 2, "64% O 2p"], [11.5, 59.6, 2, "56% O 2p, 26% C 2p"], [12.2, 42.5, 2, "43% C 2p, 34% O 2p"], [12.9, 38.3, 2, "56% C 2p, 29% H 1s"], [13.0, 47.9, 2, "45% C 2p, 24% O 2p"], [13.6, 30.8, 2, "54% C 2p, 36% H 1s"], [13.6, 44.9, 4, "50% N 2p, 34% C 2p"], [13.7, 47.9, 2, "47% C 2p, 39% O 2p"], [14.3, 30.2, 4, "60% C 2p, 20% H 1s"], [15.2, 35.8, 2, "58% C 2p"], [15.4, 52.5, 2, "40% O 2p, 38% C 2p"], [16.0, 58.6, 2, "44% N 2p"], [16.6, 51.9, 2, "34% O 2p, 21% C 2p"], [16.9, 27.7, 4, "63% C 2p, 26% H 1s"], [18.4, 45.5, 4, "43% C 2p, 21% C 2s"], [21.7, 38.7, 2, "44% C 2s, 30% C 2p"], [23.1, 40.6, 2, "48% C 2s, 23% H 1s"], [23.7, 44.8, 2, "53% C 2s, 22% C 2p"], [25.8, 39.7, 2, "48% C 2s, 24% H 1s"], [29.8, 61.8, 2, "44% N 2s, 29% C 2s"], [30.3, 70.5, 4, "57% O 2s"], [77.5, 137.0, 6, "100% Cu 3p", "DFT's"], [121.3, 71.9, 2, "99% Cu 3s", "DFT's"], [280.2, 435.4, 14, "99% C 1s", "DFT's"], [393.7, 601.3, 2, "99% N 1s", "DFT's"], [521.7, 793.8, 4, "100% O 1s", "DFT's"]], "BEB_cross_section_Å²": {"8 eV": 0.159, "10 eV": 0.991, "12 eV": 2.08, "15 eV": 4.48, "20 eV": 9.92, "30 eV": 18.2, "50 eV": 25.6, "70 eV": 27.7, "100 eV": 27.8, "200 eV": 23.4, "500 eV": 14.7, "1000 eV": 9.23}, "its_peak": {"eV": 84, "Å²": 28.0}, "BEB_rate_coefficient_for_Maxwellian_electrons_m³_per_s": {"kT = 2 eV": 1.2e-15, "kT = 3 eV": 7.3e-15, "kT = 5 eV": 4e-14, "kT = 10 eV": 1.9e-13}, "agreement": "Its first level, at 6.98 eV, is within 1% of ωB97M-V's vertical ionisation energy without its spin–orbit shift. Its peak is 20% above that on Hartree–Fock's levels, and its rate at kT = 3 eV is 44% above theirs."}, "in_ωB97M-V": {"dipole_moment_D": 6.5, "mean_polarisability_Å³": 19.4}, "atoms_in_ωB97X-D3(BJ)_Å": "Cu 0.000 0.000 0.000; C 1.194 3.022 2.766; C 0.637 2.354 1.522; O 0.673 1.089 1.527; C 0.138 3.176 0.487; C -0.415 2.736 -0.734; C -0.899 3.780 -1.724; O -0.558 1.534 -1.109; H 0.634 2.664 3.643; H 2.242 2.709 2.900; H 1.144 4.118 2.723; H 0.185 4.254 0.647; H -0.759 4.808 -1.364; H -1.966 3.607 -1.933; H -0.357 3.648 -2.673; C -0.077 -4.458 -0.484; C -0.056 -3.005 -0.332; N -0.039 -1.864 -0.212; H -0.368 -4.927 0.466; H -0.798 -4.741 -1.265; H 0.923 -4.812 -0.771", "notes_on_the_results": {"doubts": ["The double hybrid lies 0.85 eV outside the other functionals' range for the vertical ionisation energy. Either side may be wrong, as where one determinant describes a species badly."]}, "run_times": ["ωB97X-D3(BJ) relaxations of a neutral species, with its vibrations, and its single points in four functionals and with spin–orbit coupling, and its ions at that structure, its Hartree–Fock orbitals and its dipole in small fields, in PySCF (21 atoms): 998 s on 16 vCPUs (AMD EPYC).", "ωB97X-D3(BJ) single points of a neutral and its cation, with the neutral's Hartree–Fock orbitals and G0W0 levels, in PySCF (21 atoms): 236 s on 16 vCPUs (Intel Xeon)."]}